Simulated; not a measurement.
{"formula": "BaAg2Al6", "space_group": "P4/mmm", "property": "plasma frequency and Fermi velocity", "method": {"name": "r²SCAN", "program": "The DFT code and BoltzTraP2 26.3.1", "known_error": "In our tests on 28 metals, its plasma frequencies missed the measured ones by 13% in the median and were mostly too high, most of all in the magnets Fe and FeSn, at 1.7 and 2.6 times the measured."}, "notes": ["The sums over the Fermi surface are at 300 K, without spin–orbit coupling. The plasma frequency is Drude's, unscreened. All electrons are taken to have one mean free path λ, which isn't calculated. Correlations that make electrons heavier are left out."], "caution": "Some of these results are doubtful; see the notes after them.", "structure": {"cell": {"a": 4.671, "c": 8.454}, "sites": [["Ba", "1a", 0, 0, 0], ["Ag", "2h", 0.5, 0.5, 0.1691], ["Al", "1b", 0, 0, 0.5], ["Al", "1d", 0.5, 0.5, 0.5], ["Al", "4i", 0, 0.5, 0.325]], "relaxed_in": "r²SCAN", "starting_structure": "a calculated one from the Alexandria database"}, "values": {"plasma_frequency_eV": 5.79, "rms_fermi_velocity_1e5_m_per_s": 9.62, "resistivity_times_mean_free_path_1e-16_ohm_m2": 15.2, "lowest_plasma_frequency_eV": 3.35, "highest_plasma_frequency_eV": 6.68, "resistivity_times_mean_free_path_along_best_axis_1e-16_ohm_m2": 12.1, "resistivity_times_mean_free_path_along_worst_axis_1e-16_ohm_m2": 31.7}, "ground_state": {"method": "r²SCAN", "program": "dft", "energy_above_hull_meV_per_atom": 76, "magnetic_order": "none"}, "notes_on_the_results": {"notes": ["The plasma frequency is 6.68 eV in the ab plane and 3.35 along c, with a root mean square of 5.79. On their own k-mesh, these sums have 0.28 states per eV and atom at the Fermi level.", "The resistivity times λ is 12.1 × 10⁻¹⁶ Ω m² in the ab plane and 31.7 along c, with a harmonic mean of 15.2.", "A check of the slopes at some points suggests that the interpolation makes the plasma frequency about 3% too low."]}, "run_times": {"this_property": ["r²SCAN single point with band energies (9 atoms, 294 k-points, bands at 50 k-points): 7 s on 4 vCPUs (AMD EPYC).", "r²SCAN single point with band energies, 21 runs (9 atoms, 294 k-points): from 7 s (bands at 126 k-points) to 30 s (bands at 1,670 k-points) on 16 vCPUs (AMD EPYC), summing to 6.0 min.", "BoltzTraP2, band interpolation and Boltzmann transport, 5 runs (9 atoms, 5 bands): from 9 s (50 irreducible k-points) to 28 s (1,800 irreducible k-points) on 4 vCPUs (AMD EPYC), summing to 75 s.", "BoltzTraP2, band interpolation and Boltzmann transport, 2 runs (9 atoms, 5 bands): 2.4 min (5,010 irreducible k-points) and 15 min (13,776 irreducible k-points) on 32 vCPUs.", "Together these used 11 vCPU-hours."]}}